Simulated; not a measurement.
{"formula": "Ca3Ga3TaSi2O14", "space_group": "P321", "property": "the elastic constants, and the bulk, shear and Young's moduli", "method": {"name": "small strains, starting from the crystal as relaxed in MS2", "program": "VASP 6.6.1", "run_in": "MS2", "as_run": ["VASP strained the relaxed crystal, in MS2."], "in_general": "The cell is strained slightly along each independent direction, its atoms are relaxed, and the elastic constants are read from the stresses, in the ground state's own method and magnetic order. The moduli are Hill's means for a dense polycrystal at 0 K. They say how a perfect crystal gives at first, and nothing of when it yields or breaks. Our DFT code, VASP or ABINIT gives the forces and stresses, and our own scripts fit the constants to them. Outside our DFT code they also relax the atoms, and they correct VASP's stress for its cutoff."}, "notes": ["VASP strained the relaxed crystal, in MS2."], "caution": "Some of these results are doubtful; see the notes after them.", "values": {"bulk_modulus_in_GPa": null, "shear_modulus_in_GPa": null, "Young's_modulus_in_GPa": null}, "structure": {"cell": {"a": 8.099, "c": 4.987}, "sites": [["Ca", "3e", 0.4245, 0, 0], ["Ga", "3f", 0.7463, 0, 0.5], ["Ta", "1a", 0, 0, 0], ["Si", "2d", "1/3", "2/3", 0.5501], ["O", "2d", "1/3", "2/3", 0.2298], ["O", "6g", 0.0828, 0.2251, 0.2355], ["O", "6g", 0.1557, 0.6794, 0.6909]], "relaxed_in": "MS2", "starting_structure": "a measured one from the Crystallography Open Database"}, "notes_on_the_results": {"notes": ["Stiffness: no reliable result. Two cells with opposite strains lie on average 0.05 meV per atom lower than they would if their stress were linear in the strain, so the stresses give no reliable elastic constants. That happens where the atoms are about to shift off their places, and any strain of that kind tips them.", "A linear fit to the stresses all the same gives, in GPa, C₁₁ = 153, C₁₂ = 77.2, C₁₃ = 78.2, C₃₃ = 225, C₄₄ = 30.7, C₁₄ = 0.0 (atoms relaxed under strains of about 1%, x along a and y in the plane of a and b). Hill's mean of those gives a bulk modulus of 109 GPa and a shear modulus of 38.4 GPa. These numbers may be far off, and don't count as results."]}, "run_times": {"this_calculation": ["The learned potential PET-OMat, finite-difference Hessian to precondition DFT's relaxation, 5 runs (23 atoms): 14 to 17 s each on 4 vCPUs, summing to 74 s.", "VASP, MS2 relaxation in a fixed cell for the elastic constants, 5 runs (23 atoms, 72 k-points): from 9.9 min (2 steps) to 28 min (6 steps) on 16 vCPUs (AMD EPYC), summing to 1.8 h.", "Together these used 29 vCPU-hours."]}}